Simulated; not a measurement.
{"formula": "SrSnO3", "space_group": "I4/mcm", "property": "phonon spectrum", "method": {"name": "harmonic phonons by finite displacements in r²SCAN", "program": "Our DFT code for the forces and phonopy 4.13 for the interpolation, with our own scripts for the force constants and sums", "known_error": "In our tests of r²SCAN, 11 of 136 crystals with a measured structure had an imaginary mode, and in 7 crystals whose lowest mode was at 20i to 73i cm⁻¹, VASP's lay within 9 cm⁻¹ of it."}, "notes": ["The force constants are from frozen waves at 4 distinct wavevectors, on a superlattice that is at least 11 Å across.", "The LO–TO splitting is from Born charges and ε∞ found by perturbation theory in our DFT code with r²SCAN.", "The zone's boundary is listed only where a wave doubles the cell.", "The dispersion's lines are in the reciprocal axes of the conventional cell, and run from Γ up to the wave that doubles the primitive cell. A point with * is interpolated, which is least sure for the lowest branches, and can make a real mode imaginary. At ζ = 0 the longitudinal modes have their shift for that direction.", "A negative frequency is an imaginary one.", "Wavevectors q are in the reciprocal axes of the conventional cell.", "The values leave out spin–orbit coupling.", "The remaining notes are on the crystal's structure and ground state.", "A real form can lie above another if it is made at high pressure or temperature. DFT can also misrank two forms, as r²SCAN puts rutile above anatase, and hcp Co above bcc.", "The gap in r²SCAN is typically 20 to 30% too narrow, by our tests."], "caution": "Some of these results are doubtful; see the notes after them.", "structure": {"cell": {"a": 5.675, "c": 8.225}, "sites": [["Sr", "4b", 0, 0.5, 0.25], ["Sn", "4c", 0, 0, 0], ["O", "4a", 0, 0, 0.25], ["O", "8h", 0.1979, 0.6979, 0]], "relaxed_in": "r²SCAN", "starting_structure": "a calculated one from the Materials Project"}, "values": {"has_imaginary_modes": true, "most_imaginary_frequency_cm-1": -73, "most_imaginary_at": "Γ", "highest_frequency_cm-1": 772, "optical_frequencies_at_gamma_cm-1": [-73, -73, 126, 126, 139, 139, 148, 162, 227, 227, 239, 250, 250, 272, 276, 278, 308, 308, 369, 369, 404, 517, 521, 653, 653, 653, 772], "frequencies_at_zone_boundary_cm-1": {"q = (1/2, 1/2, 0)": [-59, 87, 106, 114, 116, 117, 135, 138, 155, 157, 203, 237, 242, 246, 256, 275, 288, 290, 292, 300, 350, 381, 410, 439, 523, 646, 648, 652, 711, 755], "q = (1/2, 0, 1/2)": [78, 78, 101, 101, 106, 106, 150, 150, 166, 166, 206, 206, 221, 221, 247, 247, 284, 284, 324, 324, 346, 346, 422, 422, 597, 597, 602, 602, 763, 763], "q = (0, 0, 1)": [81, 81, 94, 94, 103, 130, 130, 160, 161, 194, 194, 230, 232, 232, 234, 284, 296, 296, 304, 304, 330, 330, 433, 443, 521, 651, 655, 655, 723, 746]}, "dispersion_cm-1": {"(ζ, 0, 0)": {"ζ = 0": [-73, -73, 0, 0, 0, 126, 139, 139, 148, 157, 162, 227, 235, 239, 250, 272, 276, 278, 278, 308, 369, 369, 404, 415, 517, 521, 653, 653, 743, 772], "ζ = 1/2*": [74, 76, 97, 103, 114, 118, 140, 152, 161, 165, 165, 205, 222, 253, 268, 278, 283, 284, 294, 299, 342, 369, 411, 428, 563, 599, 603, 651, 743, 763], "ζ = 1": [81, 81, 94, 94, 103, 130, 130, 160, 161, 194, 194, 230, 232, 232, 234, 284, 296, 296, 304, 304, 330, 330, 433, 443, 521, 651, 655, 655, 723, 746]}, "(ζ, ζ, 0)": {"ζ = 0": [-73, -73, 0, 0, 0, 126, 139, 139, 148, 157, 162, 227, 235, 239, 250, 272, 276, 278, 278, 308, 369, 369, 404, 415, 517, 521, 653, 653, 743, 772], "ζ = 1/8*": [-73, 21, 38, 43, 68, 125, 135, 139, 142, 160, 161, 228, 229, 244, 257, 273, 276, 277, 281, 301, 368, 376, 400, 418, 518, 538, 652, 653, 739, 771], "ζ = 1/4*": [-70, 71, 77, 109, 116, 122, 125, 136, 153, 154, 171, 216, 232, 239, 273, 274, 275, 281, 290, 292, 362, 391, 393, 426, 519, 581, 649, 652, 728, 767], "ζ = 1/2": [-59, 87, 106, 114, 116, 117, 135, 138, 155, 157, 203, 237, 242, 246, 256, 275, 288, 290, 292, 300, 350, 381, 410, 439, 523, 646, 648, 652, 711, 755]}, "(0, 0, ζ)": {"ζ = 0": [-73, -73, 0, 0, 0, 126, 126, 139, 139, 148, 175, 227, 227, 239, 250, 250, 276, 278, 308, 308, 369, 369, 404, 428, 517, 521, 653, 653, 751, 772], "ζ = 1/2*": [62, 62, 87, 87, 124, 126, 126, 127, 143, 143, 199, 224, 232, 232, 237, 265, 265, 279, 308, 308, 358, 358, 419, 434, 521, 576, 654, 654, 738, 769], "ζ = 1": [81, 81, 94, 94, 103, 130, 130, 160, 161, 194, 194, 230, 232, 232, 234, 284, 296, 296, 304, 304, 330, 330, 433, 443, 521, 651, 655, 655, 723, 746]}}, "density_of_states": {"bin_width_cm-1": 40, "percent_of_modes": [0, 3, 14, 11, 7, 9, 9, 11, 6, 2, 6, 0, 0, 2, 3, 4, 4, 0, 5, 2], "percent_imaginary": 0.7}, "mean_frequency_cm-1": null, "zero_point_energy_meV_per_atom": null, "vibrational_entropy_J_per_K_mol_atoms": null, "isochoric_heat_capacity_J_per_K_mol_atoms": null}, "ground_state": {"method": "r²SCAN", "program": "our DFT code", "energy_above_hull_meV_per_atom": 7, "magnetic_order": "none"}, "notes_on_the_results": {"notes": ["There are imaginary modes at 2 of the 4 wavevectors that were calculated. The lowest calculated mode is 73i cm⁻¹ at Γ. It has 90% of its kinetic energy on O and 10% on Sr. O moves furthest. So the crystal would distort at 0 K, unless zero-point motion prevents it. Heat can make such a structure stable, which harmonic phonons can't show.", "The optical frequencies at Γ are without the shift of the longitudinal modes, which takes none above the highest.", "The sums over the modes don't count as values, since they need every mode to be real. With every imaginary mode, which is 0.7% of all, taken as a real one of the same size, the sums over the zone give a mean frequency of 307 cm⁻¹, a zero-point energy of 57.1 meV per atom, and at 298 K an entropy of 23.5 and a heat capacity of 20.2 J/(K·mol of atoms). The lowest gap in the spectrum runs from 443 to 517 cm⁻¹.", "The remaining notes are on the crystal's structure and ground state.", "The crystal lies 7 meV per atom above another structure of this formula, a measured one (COD 9014162) in space group Pnma."]}, "run_times": {"this_property": ["Our DFT code, r²SCAN single point, 9 runs (10 atoms, 128 k-points): 9 to 16 s each on 4 vCPUs (AMD EPYC), summing to 2.2 min.", "Our DFT code, r²SCAN single point, 17 runs (20 atoms, 64 k-points): 7 to 13 s each on 16 vCPUs (AMD EPYC), summing to 3.0 min.", "Our DFT code, r²SCAN DFPT permittivity and Born charges with their ground state (10 atoms, 5×5×5 k-mesh, further k-points of its own for the field's response): 8 s on 16 vCPUs (AMD EPYC).", "phonopy, phonon spectrum and thermal properties from given force constants (10 atoms): 4 s on 4 vCPUs (AMD EPYC).", "phonopy, phonon density of states from given force constants (10 atoms): 2 s on 4 vCPUs (Intel Xeon).", "phonopy, phonon dispersion from given force constants (10 atoms): 1 s on 4 vCPUs (Intel Xeon).", "Together these used 59 vCPU-minutes."]}}